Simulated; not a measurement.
{"formula": "BaAg2SiO4", "space_group": "I-42m", "property": "elastic stiffness", "method": {"name": "r²SCAN, from the stresses under small strains with the atoms relaxed, at 0 K", "program": "dft", "known_error": "In our tests of r²SCAN on semiconductors and insulators without moments, the bulk modulus was typically 6% from the measured one (167 crystals), and the shear modulus 4%, mostly too high (57)."}, "notes": ["The remaining notes are on the crystal's structure and ground state.", "r²SCAN puts Cu's and Ag's filled d levels too high, so such a compound's gap is typically 0.8 to 1.5 eV too narrow, and can close."], "caution": "Some of these results are doubtful; see the notes after them.", "values": {"bulk_modulus_GPa": null, "shear_modulus_GPa": null, "young_modulus_GPa": null, "poisson_ratio": null, "elastically_stable": null, "elastic_constants_GPa": null, "density_g_per_cm3": 6.29}, "structure": {"cell": {"a": 5.828, "c": 6.917}, "sites": [["Ag", "4d", 0, 0.5, 0.25], ["Ba", "2a", 0, 0, 0], ["Si", "2b", 0, 0, 0.5], ["O", "8i", 0.1639, 0.1639, 0.3643]], "relaxed_in": "r²SCAN", "starting_structure": "a calculated one from the Open Quantum Materials Database"}, "ground_state": {"method": "r²SCAN", "program": "dft", "energy_above_hull_meV_per_atom": 65, "magnetic_order": "none"}, "notes_on_the_results": {"notes": ["A strain of about 1% moves atoms by up to 0.18 Å, too far for the stresses to be taken as linear in it, so there are no reliable elastic constants. The crystal is very soft along that motion, or unstable. Atoms of the site Ag move furthest, one of them roughly along c, under the strain ε₂ = +1%, ε₅ = −1.5% (x along a and y in the plane of a and b).", "A linear fit to the stresses all the same gives, in GPa, C₁₁ = 114, C₁₂ = 109, C₁₃ = 74.6, C₃₃ = 119, C₄₄ = 35.0, C₆₆ = 18.8 (atoms relaxed under strains of about 1%, x along a and y in the plane of a and b). Hill's mean of those gives a bulk modulus of 95.4 GPa and a shear modulus of 15.9 GPa. These numbers may be far off, and don't count as results."]}, "run_times": {"this_property": ["r²SCAN relaxation in a fixed cell for the elastic constants, 2 runs (8 atoms, 192 k-points, 7 steps): 11 to 18 s each on 16 vCPUs.", "r²SCAN relaxation in a fixed cell for the elastic constants, 2 runs (8 atoms, 192 k-points, 5 steps): 50 to 51 s each on 4 vCPUs (Intel Xeon).", "Together these used 14 vCPU-minutes."]}}